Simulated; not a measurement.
{"formula": "YNi", "space_group": "Pnma", "property": "relaxed structure and ground state", "method": {"name": "revPBE", "program": "dft", "in_general": "The crystal is relaxed with density functional theory in a plane-wave PAW code, using revPBE, a GGA functional, with spin. DFT starts from a learned potential's guess (PET-MAD or PET-OMat) where that lies near the starting structure, and from the starting structure too where the guess goes far. A few collinear magnetic orders are tried wherever a moment survives, and the relaxation keeps the starting symmetry unless such an order lowers it. All this is at 0 K, for perfectly ordered crystals, without zero-point energy, spin–orbit coupling, a Hubbard U or long-range dispersion forces."}, "values": {"volume_Å3_per_atom": 20.78, "density_g_per_cm3": 5.9, "formation_energy_eV_per_atom": -0.44, "band_gap_eV": 0.0, "magnetic_order": "none"}, "structure": {"cell": {"a": 7.207, "b": 4.159, "c": 5.547}, "sites": [["Y", "4c", 0.1803, 0.25, 0.1331], ["Ni", "4c", 0.0357, 0.25, 0.6221]], "relaxed_in": "revPBE", "starting_structure": "a measured one from the Crystallography Open Database", "before_relaxation": {"space_group": "Pnma", "cell": {"a": 7.156, "b": 4.124, "c": 5.515}, "sites": [["Y", "4c", 0.1798, 0.25, 0.1325], ["Ni", "4c", 0.0357, 0.25, 0.6233]]}}, "measured": ["Measured at an unlisted temperature: a = 7.156 Å, b = 4.124 Å and c = 5.515 Å (Klepp and Parthé, Acta Crystallographica B 36, 3093, 1980; COD 2106095). The relaxed volume is 2.2% larger. In the measured cell, the relaxed fractional coordinates put every atom within 0.01 Å of its measured place."], "notes_on_the_results": {"notes": ["Relaxed YNi: space group Pnma, 8 atoms in the primitive cell, 20.78 Å³ per atom, 5.90 g/cm³", "Neighbours: Y has 7 Ni at 2.91 to 3.02 Å and 6 Y (4 at 3.61 and 2 at 3.64 Å). Ni has 2 Ni at 2.53 Å (110° apart) and 7 Y at 2.91 to 3.02 Å.", "Formation energy: −0.440 eV per atom, from hcp Y (space group P6_3/mmc) and ferromagnetic fcc Ni (space group Fm-3m).", "Magnetism: no moments. No lower state came from starting with parallel or opposed spins.", "Band gap (revPBE): none, so it is a metal. The density of states at the Fermi level, averaged over about 0.1 eV, is 0.79 per eV per atom."]}, "run_times": {"this_calculation": ["revPBE single point, 15 runs (8 atoms): from 8 s (200 k-points, light settings) to 21 s (200 k-points, spin-polarised, light settings) on 4 vCPUs, summing to 3.5 min.", "revPBE single point, 2 runs (16 atoms, 5×5×5 k-mesh, spin-polarised, light settings): 16 to 21 s each on 16 vCPUs.", "revPBE relaxation (8 atoms, 240 k-points, 6 steps): 18 s on 4 vCPUs (Intel Xeon).", "revPBE single point with band energies (8 atoms, 280 k-points, bands at 250 k-points): 24 s on 4 vCPUs (Intel Xeon).", "Together these used 27 vCPU-minutes."]}}